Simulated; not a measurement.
{"formula": "C14H14MnN10", "space_group": "P-1", "property": "magnetic ordering temperature, exchange couplings and magnons", "method": {"name": "r²SCAN linear response, with a classical Monte Carlo", "program": "The DFT code and UppASD 6.0.2"}, "notes": ["The spins are turned slightly, with all the electrons free to relax, and the energy is mapped on E = −Σ J e·e over pairs of unit vectors, so a positive J favours parallel spins.", "The magnons are from linear spin-wave theory without anisotropy.", "The Curie–Weiss temperature is much rougher than an ordering temperature, and can have the wrong sign where couplings compete.", "A coupling's neighbours are the number of such pairs that an atom of its first site has, on average.", "With the same couplings, quantum spins S would have mean-field and Curie–Weiss temperatures (S + 1)/S times as large as these classical ones.", "An element's sites are numbered as they come in the structure.", "The remaining notes are on the crystal's structure and ground state.", "r²SCAN makes azides too stable beside N₂. So an azide can seem stable though the real one would release energy by giving off N₂.", "Without a U, the gap in r²SCAN+rVV10 of a compound with moments on an open d shell can be several times too narrow.", "r²SCAN+rVV10 can choose the wrong magnetic order, or give one to a crystal that really has none."], "caution": "Some of these results are doubtful; see the notes after them.", "values": {"neel_temperature_K": null, "mean_field_temperature_K": 171, "curie_weiss_temperature_K": -123, "model_keeps_the_order": true, "magnon_bandwidth_meV": 14, "fastest_magnon_speed_km_per_s": 7.5, "slowest_magnon_speed_km_per_s": 0.03, "mean_spins_with_what_they_induce_μB": {"Mn": 4.96}, "chief_couplings": [{"pair": "Mn–Mn", "distance_Å": 3.41, "neighbours": 1, "spins": "parallel", "J_meV": 6.1}, {"pair": "Mn–Mn", "distance_Å": 5.05, "neighbours": 1, "spins": "opposed", "J_meV": -37.6}, {"pair": "Mn–Mn", "distance_Å": 8.38, "neighbours": 2, "spins": "opposed", "J_meV": -0.02}, {"pair": "Mn–Mn", "distance_Å": 8.4, "neighbours": 2, "spins": "opposed", "J_meV": -0.18}]}, "structure": {"cell": {"a": 8.403, "b": 8.377, "c": 11.642, "alpha": 105.87, "beta": 103.66, "gamma": 94.04}, "sites": [["Mn", "2i", 0.1983, 0.018, 0.4879], ["C", "2i", 0.0126, 0.2161, 0.1613], ["C", "2i", 0.0385, 0.1253, 0.2471], ["C", "2i", 0.1223, 0.3628, 0.188], ["C", "2i", 0.1242, 0.8404, 0.9528], ["C", "2i", 0.144, 0.734, 0.0377], ["C", "2i", 0.2006, 0.6837, 0.5611], ["C", "2i", 0.2328, 0.5673, 0.6246], ["C", "2i", 0.2532, 0.4081, 0.2937], ["C", "2i", 0.2704, 0.3082, 0.3716], ["C", "2i", 0.3487, 0.6158, 0.739], ["C", "2i", 0.3834, 0.8911, 0.7181], ["C", "2i", 0.4227, 0.2718, 0.0117], ["C", "2i", 0.438, 0.165, 0.0965], ["C", "2i", 0.4301, 0.7802, 0.7867], ["N", "2i", 0.0432, 0.1376, 0.6027], ["N", "2i", 0.0822, 0.2433, 0.7016], ["N", "2i", 0.119, 0.3455, 0.7962], ["N", "2i", 0.1629, 0.1704, 0.3504], ["N", "2i", 0.2169, 0.9802, 0.9707], ["N", "2i", 0.2725, 0.8447, 0.608], ["N", "2i", 0.3103, 0.8522, 0.3607], ["N", "2i", 0.3422, 0.0276, 0.0787], ["N", "2i", 0.4124, 0.1956, 0.6047], ["N", "2i", 0.449, 0.8304, 0.3796], ["H", "2i", 0.0458, 0.9872, 0.769], ["H", "2i", 0.0317, 0.7213, 0.0687], ["H", "2i", 0.106, 0.4407, 0.127], ["H", "2i", 0.115, 0.6501, 0.4698], ["H", "2i", 0.1602, 0.6075, 0.9878], ["H", "2i", 0.1709, 0.4394, 0.5841], ["H", "2i", 0.2475, 0.7889, 0.1188], ["H", "2i", 0.3418, 0.5196, 0.316], ["H", "2i", 0.3299, 0.2108, 0.9252], ["H", "2i", 0.3716, 0.3381, 0.4549], ["H", "2i", 0.3858, 0.392, 0.0545], ["H", "2i", 0.376, 0.5247, 0.7886], ["H", "2i", 0.4383, 1.0216, 0.7547], ["H", "2i", 0.4579, 0.7002, 0.0058]], "relaxed_in": "r²SCAN+rVV10", "starting_structure": "a measured one from the Crystallography Open Database"}, "ground_state": {"method": "r²SCAN+rVV10", "program": "dft", "energy_above_hull_meV_per_atom": 278, "magnetic_order": "antiferromagnetic"}, "notes_on_the_results": {"notes": ["In this calculation it is an insulator. The moment on N3 (0.10 μB) counts as induced, and not as a spin. Induced moments are by Hirshfeld's partitioning. Its k-mesh is coarser than usual, since the response on the usual one is too large for what a run is given here, so the couplings are less well converged.", "All of one atom's couplings add up to: Mn +44.1 meV. In such a sum each counts as positive where it favours this order. The model fades them out between 7 and 14 Å, and each sum is of the faded ones, though the chief couplings are given whole. In the model, parallel spins lie 38 meV per spin above this order, with the structure held.", "In the model this order is stable against every small turn, so no spiral, canting or other order lies lower.", "In a classical Monte Carlo (UppASD) it orders at 6.9 K, against 171 K in mean field. Its couplings of over a twentieth of the strongest join the spins only into chains. The Monte Carlo's figure then rests on what little holds the order together, and on the shape of the sample that was simulated, so it isn't given as a value. Whether and where the real crystal orders would also depend on quantum fluctuations and on the anisotropy, which is left out.", "The response is on a k-mesh of 8 points, with a smearing of 0.05 eV.", "For Cr, Mn, Fe and Ni, r²SCAN's couplings are usually too strong (judging by Alaei et al., arXiv:2504.15764). Classical spins order too low, which partly hides that in the temperature.", "The remaining notes are on the crystal's structure and ground state.", "Its volume ends 6% smaller than in the measured structure from which it began. The calculation leaves out thermal and zero-point expansion."]}, "run_times": {"this_property": ["r²SCAN single point (156 atoms, 18 k-points, spin-polarised, light settings): 42 s on 16 vCPUs (AMD EPYC).", "r²SCAN single point with exchange couplings (156 atoms, 8 k-points, spin-polarised): 27 min on 16 vCPUs (Intel Xeon).", "UppASD, classical Heisenberg Monte Carlo temperature scan with the model's ground state and spin waves (4 spins and 22 couplings per cell, supercells of some thousands of spins): 2.3 min on 2 vCPUs (AMD EPYC).", "Together these used 7.5 vCPU-hours."]}}